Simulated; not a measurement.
{"formula": "GeSe", "space_group": "Pnma", "property": "a dopant's or impurity's charge states, levels and formation energy", "of": {"defect": "B on Ge's site"}, "series": ["Guests on Ge's site in GeSe (Pnma)", "B on Ge's site in different crystals"], "results": {"r²SCAN+rVV10": {"method": {"name": "r²SCAN+rVV10 supercell at one k-point, searched from several starting structures in PBEsol, corrected for its size, and set against HSE06's band edges, with the energies of the states that are stable or nearly so from a larger supercell of 96 atoms at four k-points", "program": "VASP 6.6.1 for the supercells and the alignment of the band edges, and our DFT code for the host's permittivities, gap in HSE06 and competing phases, with our own scripts for the search, the relaxations and the size correction", "known_error": "As it's run here, 23 levels of single acceptors were 0.20 eV from measured ones on average, or 48% of their mean depth, and mostly too deep. It gave no value for 1 more, which may be the harder ones. The tests of the method as it's run here weren't blind: the calculation, and our rules for which values count, were refined after results on those cases had been seen, though nothing was fitted to them. With earlier builds and no larger supercell, a blind test missed our pass mark on 15 acceptors, whose depths were 0.20 eV from measured ones on average (75% of the mean depth), and mostly too large. Formation energies were checked only for 8 interstitial 3d metals in Si, and were 0.43 eV (16%) from measured ones on average, and mostly too low.", "formation_energies": "They are VASP's, all raised by 0.02 eV, which is our DFT code's difference from it on single points at a charge of +1, each with its own elements. That is because VASP's PAW files here are lighter."}, "values": {"host_band_gap_in_HSE06_eV": 1.36, "stable_charges": [1, -1], "further_charges_may_be_stable": true, "transition_levels": [{"charges": "+1/-1", "above_valence_band_eV": 0.93, "below_conduction_band_eV": 0.43}], "formation_energy_with_fermi_level_at_valence_band_top_eV": {"+1": 1.0, "-1": 2.87}, "formation_energy_with_fermi_level_in_mid_gap_eV": 1.68, "growth_for_these_energies": {"favours_the_defect": "most", "chemical_potentials_from_elements_at_0_K_eV": {"B": -0.15, "Ge": 0.0}, "in_equilibrium_with": ["the phases into which the crystal would decompose, in its place", "elemental Ge", "solid B₆Se (structure from our own calculations)", "solid GeSe₂ from the Materials Project"]}, "capture_of_a_carrier": {"check_of_the_relaxation_energy": {"method": "r²SCAN+rVV10 in VASP, on its own structures, corrected for each cell's size", "in_the_first_supercell_at_one_k_point_eV": 0.64, "in_96_atoms_with_four_k_points_eV": 0.6, "doubt": "With the atoms held in the first supercell, that method's carrier may be mixed with its band, so that value isn't settled."}, "charge_before": -1, "captures": "hole", "zero_phonon_line_eV": 0.86, "relaxation_energy_eV": null, "mean_phonon_energy_meV": null, "huang_rhys_factor": null, "classical_barrier_to_nonradiative_capture_eV": null, "emission_peak_if_radiative_eV": null, "emission_width_at_300_K_eV": null}}, "bader_charges": {"method": "Bader's partition of r²SCAN+rVV10's density in our DFT code, on VASP's structures and spins, in units of e. They are usually much smaller than formal charges.", "by_the_cell's_charge": {"+1": {"guest": 0.92, "atom_that_it_replaces": 0.69, "nearest_neighbours": [{"element": "Se", "count": 3, "mean_charge": -0.65, "in_the_perfect_crystal": -0.69}]}, "−1": {"guest": 0.41, "atom_that_it_replaces": 0.69, "nearest_neighbours": [{"element": "Ge", "count": 1, "mean_charge": 0.49, "in_the_perfect_crystal": 0.69}, {"element": "Se", "count": 3, "mean_charge": -0.66, "in_the_perfect_crystal": -0.69}]}}}, "second_code": {"method": "Our DFT code repeated the stable states in r²SCAN+rVV10 as single points on VASP's structures and spins, with its own PAW files and its own energies of the elements. It then searched each for a lower electronic state, with the spin free and the atoms held. The structures, the band edges, any change in a larger supercell and any hydrogen-like estimate are taken from the first calculation, so those aren't checked.", "levels_above_valence_band": {"(+1/−1)": {"VASP_eV": 0.93, "dft_eV": 0.93, "difference_as_percent_of_the_gap": 0.1}}, "formation_energy_from_the_elements_in_mid_gap": {"VASP_eV": 1.51, "dft_eV": 1.53, "difference_as_percent": 1.4}, "search_by_charge": {"+1": "It found no state more than 0.05 eV lower.", "−1": "It found no state more than 0.05 eV lower."}}, "g0w0": {"method": "Our DFT code ran G₀W₀ from r²SCAN, without spin–orbit coupling, on the host's own cell, with a k-mesh of 4×3×2, and on the defect's closed shells, with the supercell's 48 sites and one k-point. A closed shell's quasiparticle gives the level with the atoms held, and our own code corrects that for the cell's size, taking its charge as a point. VASP's energy of the relaxation that follows is added where an electron leaves, and subtracted where one arrives. A level that takes several electrons at once is the mean of its steps. These levels weren't converged in the cell's size or checked against measurements, and a d or f level can depend strongly on the functional from which G₀W₀ starts.", "host's_gap_eV": 1.49, "levels": {"(+1/−1)": {"r²SCAN+rVV10's_level_as_percent_of_HSE06's_gap": 69, "G₀W₀'s_level_above_its_valence_band_eV": 1.06, "as_percent_of_its_gap": 71, "steps": [{"from_charge": 1, "to_charge": 0, "G₀W₀'s_level_with_the_atoms_held_eV": 1.35, "r²SCAN+rVV10's_relaxation_energy_eV": 0.22, "change_in_a_larger_supercell_eV": 0.06}, {"from_charge": -1, "to_charge": 0, "G₀W₀'s_level_with_the_atoms_held_eV": 0.18, "r²SCAN+rVV10's_relaxation_energy_eV": 0.64, "change_in_a_larger_supercell_eV": 0.13, "doubt": "With the atoms held in the first supercell, the carrier may be mixed with its band, so this relaxation energy isn't settled, and the level is less sure."}]}}}}, "HSE06": {"method": {"name": "HSE06 supercell at one k-point, with the atoms relaxed from where r²SCAN+rVV10 left them after a search in PBEsol, and corrected for its size, with r²SCAN+rVV10's changes of energy in a larger supercell of 96 atoms at four k-points", "program": "Our DFT code, after the semilocal runs in VASP 6.6.1, with our own scripts for the search, the relaxations and the size correction", "known_error": "As it's run here, 22 levels of single acceptors were 0.12 eV from measured ones on average, or 29% of their mean depth. It gave no value for 2 more, which may be the harder ones. The tests of the method as it's run here weren't blind: the calculation, and our rules for which values count, were refined after results on those cases had been seen, though nothing was fitted to them."}, "values": {"host_band_gap_eV": 1.37, "stable_charges": [1, -1], "transition_levels": [{"charges": "+1/-1", "above_valence_band_eV": 0.97, "below_conduction_band_eV": 0.4}]}}, "DD-RSH-CAM": {"method": {"name": "DD-RSH-CAM supercell at one k-point, with the atoms relaxed from where r²SCAN+rVV10 left them after a search in PBEsol, and corrected for its size, with r²SCAN+rVV10's changes of energy in a larger supercell of 96 atoms at four k-points", "program": "Our DFT code, after the semilocal runs in VASP 6.6.1, with our own scripts for the search, the relaxations and the size correction", "known_error": "As it's run here, 20 levels of single acceptors were 0.53 eV from measured ones on average, or 122% of their mean depth, and mostly too deep. We count that as a miss. It gave no value for 4 more, which may be the harder ones. The tests of the method as it's run here weren't blind: the calculation, and our rules for which values count, were refined after results on those cases had been seen, though nothing was fitted to them."}, "values": {"host_band_gap_eV": 1.31, "stable_charges": [1, -1], "transition_levels": [{"charges": "+1/-1", "above_valence_band_eV": 0.96, "below_conduction_band_eV": 0.34}]}}}, "formation_energy_from_the_elements_in_mid_gap": {"about": "The guest comes from its element at 0 K, and any atom that it replaces returns to its own, so no compound limits their chemical potentials. The Fermi level is in the middle of HSE06's gap, and each method has its own lowest charge there. The elements have r²SCAN's structures and magnetic orders in each method, but for weak moments and moves worth under 0.05 eV, and any change that r²SCAN found in a larger supercell is added in each. Unless it's noted otherwise, the r²SCAN and rev-vdW-DF2 values are VASP's, shifted by our DFT code's difference from it on single points in r²SCAN. The HSE06 value comes from the same code and supercells as its levels, with no dispersion forces. The rev-vdW-DF2 value comes from single points in VASP on r²SCAN's structures and spins, at each charge within 0.5 eV of the lowest in r²SCAN. HSE06's and rev-vdW-DF2's formation energies haven't been checked against measurements.", "r²SCAN+rVV10": {"program": "VASP, shifted towards our DFT code", "charge": 1, "energy_eV": 1.53}, "HSE06": {"program": "our DFT code", "charge": 1, "energy_eV": 1.39, "by_charge_with_fermi_level_at_valence_band_top_eV": {"+1": 0.71, "−1": 2.65}}, "rev-vdW-DF2": {"program": "VASP, shifted towards our DFT code", "charge": 1, "energy_eV": 1.62}, "agreement": {"on_the_sign": "they agree", "spread_eV": 0.23, "spread_as_percent_of_the_mean_size": 15}}, "explaining_quantities": {"about": "These are for the first supercell, and the charges that came out stable, except those whose energy is only an estimate. Each functional relaxes from the last one's structure, and stops once it's predicted to gain under 8 meV more (16 in r²SCAN, after its first step), so distances may be a few hundredths of an Å off its own minimum, or still the last one's. One k-point can split bonds that should be equal, by as much as 6% for a soft centre in a narrow gap, and so a splitting of that size doesn't show a real distortion. A guest's move off its site may be false too. Orbitals are Kohn–Sham ones at the supercell's one k-point, which misses the band edges, and count from that functional's own valence-band top with no correction for the cell's charge, so they aren't transition levels. The nearest atoms needn't all be bonded.", "host_band_edges_on_r²SCAN+rVV10's_structure_with_the_mean_potentials_aligned": {"r²SCAN+rVV10": {"valence_band_top_eV": 0.0, "conduction_band_bottom_eV": 1.02}, "HSE06": {"valence_band_top_eV": -0.15, "conduction_band_bottom_eV": 1.21}}, "host_static_permittivity_in_r²SCAN_principal_values": [16.9, 17.6, 22.3], "r²SCAN+rVV10": {"moments_and_shares": "within VASP's atomic spheres", "nearest_atoms_of_the_replaced_atom_Å": {"Se": [2.54, 2.55, 2.56]}, "by_charge": {"+1": {"nearest_atoms_Å": {"Se": [1.97, 1.98]}, "guest_off_its_site_Å": 1.11, "largest_move_of_a_host_atom_Å": 0.31, "the_cell's_moment_μB": 0, "highest_filled_orbital": {"eV": -0.26, "percent_on_the_guest": 0}, "lowest_empty_orbital": {"eV": 1.1, "percent_on_the_guest": 21}}, "-1": {"nearest_atoms_Å": {"Se": [2.07, 2.1], "Ge": [2.19]}, "guest_off_its_site_Å": 1.66, "largest_move_of_a_host_atom_Å": 0.6, "the_cell's_moment_μB": 0, "highest_filled_orbital": {"eV": -0.05, "percent_on_the_guest": 15}, "lowest_empty_orbital": {"eV": 1.44, "percent_on_the_guest": 0}}}}, "HSE06": {"moments_and_shares": "Hirshfeld's and Voronoi's, in our DFT code", "nearest_atoms_of_the_replaced_atom_Å": {"Se": [2.53, 2.55, 2.56]}, "by_charge": {"+1": {"nearest_atoms_Å": {"Se": [1.96, 1.97]}, "guest_off_its_site_Å": 1.17, "largest_move_of_a_host_atom_Å": 0.3, "the_cell's_moment_μB": 0, "highest_filled_orbital": {"eV": -0.28, "percent_on_the_guest": 0}, "lowest_empty_orbital": {"eV": 1.48}}, "-1": {"nearest_atoms_Å": {"Se": [2.06, 2.08], "Ge": [2.18]}, "guest_off_its_site_Å": 1.68, "largest_move_of_a_host_atom_Å": 0.61, "the_cell's_moment_μB": 0, "highest_filled_orbital": {"eV": -0.06, "percent_on_the_guest": 17}, "lowest_empty_orbital": {"eV": 1.81, "percent_on_the_guest": 0}}}}, "DD-RSH-CAM": {"moments_and_shares": "Hirshfeld's and Voronoi's, in our DFT code", "nearest_atoms_of_the_replaced_atom_Å": {"Se": [2.54, 2.55, 2.56]}, "by_charge": {"+1": {"nearest_atoms_Å": {"Se": [1.96, 1.98]}, "guest_off_its_site_Å": 1.18, "largest_move_of_a_host_atom_Å": 0.3, "the_cell's_moment_μB": 0, "highest_filled_orbital": {"eV": -0.25, "percent_on_the_guest": 1}, "lowest_empty_orbital": {"eV": 1.44}}, "-1": {"nearest_atoms_Å": {"Se": [2.06, 2.09], "Ge": [2.2]}, "guest_off_its_site_Å": 1.68, "largest_move_of_a_host_atom_Å": 0.6, "the_cell's_moment_μB": 0, "highest_filled_orbital": {"eV": -0.05, "percent_on_the_guest": 16}, "lowest_empty_orbital": {"eV": 1.77, "percent_on_the_guest": 0}}}}}, "structure": {"host": {"relaxed_in": "r²SCAN+rVV10", "relaxed_by": "our DFT code", "cell": {"a": 10.967, "b": 3.797, "c": 4.549}, "sites": [["Ge", "4c", 0.1245, 0.25, 0.1161], ["Se", "4c", 0.3517, 0.25, 0.9891]], "starting_structure": "a measured one from the Crystallography Open Database"}, "defect_in_r²SCAN+rVV10": {"supercell_vectors_Å": [[0.0, -3.797, -9.098], [0.0, -11.391, 0.0], [-10.967, 0.0, -4.549]], "the_16_nearest_atoms_from_the_guest_by_charge_Å": {"+1": [["Se", 1.5, 0.02, -1.24], ["Se", -0.55, 1.66, 0.9], ["Se", -0.52, -1.67, 0.93], ["Ge", 1.98, 1.92, 1.8], ["Ge", 2.05, -1.88, 1.86], ["Se", 1.53, 0.04, 3.48], ["Ge", -0.86, -3.75, -0.7], ["Ge", -0.86, 3.77, -0.73], ["Se", -0.66, -1.9, -3.4], ["Ge", 1.84, -1.94, -2.93], ["Se", -0.7, 1.9, -3.42], ["Ge", 1.81, 2.0, -2.94], ["Ge", -0.99, 0.0, 3.99], ["Se", -3.96, -0.05, 1.22], ["Se", 1.59, -3.78, -1.21], ["Se", 1.59, 3.82, -1.2]], "-1": [["Se", 1.16, 0.18, -1.64], ["Se", -0.95, 1.71, 0.67], ["Se", -1.21, -1.62, 0.55], ["Ge", 1.26, -1.29, 1.25], ["Ge", 1.38, 1.82, 1.57], ["Se", 0.92, 0.09, 3.35], ["Ge", 1.32, -1.78, -3.17], ["Ge", 3.94, -0.06, 0.27], ["Ge", -1.34, -3.74, -0.92], ["Ge", -1.24, 3.79, -0.93], ["Se", 1.09, -3.68, -1.45], ["Ge", -1.56, 0.09, 3.85], ["Se", -1.19, -1.78, -3.59], ["Se", 1.15, 3.83, -1.58], ["Ge", 1.29, 2.1, -3.54], ["Se", -1.25, 1.95, -3.69]]}}}, "notes": {"on all the methods": ["Charges from +1 to −1 were calculated, in a supercell of 48 atoms whose images lie 9.9 Å apart. There, at one mean-value k-point, away from Γ, VASP relaxed 53 defect structures with PBEsol, and then, with r²SCAN+rVV10, the best at each charge that the defect held. A relaxation stops, often at its first step in the second functional, once it is predicted to gain under 4 meV more in the first or 8 meV in the second (16 after its first step), and that gain is counted. One that runs out of steps may have up to 50 meV left. The size correction (after Kumagai and Oba) uses a static permittivity of 17 to 22 by axis. Of the structures in PBEsol, 36 began from random distortions, at charges of +1, 0 and −1, and two of these came to no usable end. Where PBEsol left other forms near the best there, the lowest few were relaxed in r²SCAN+rVV10 too. Last, three in PBEsol began from the best structure of a nearby charge. That stage, with its finds carried to nearby charges, lowered the first supercell's own state by 0.06 eV at −1. Since the first supercell's size can decide between close structures, three more of them, at a charge of −1, were relaxed in r²SCAN+rVV10 in a larger one too. No clearly lower state came of that.", "Only the nearest neighbours are listed, so longer bonds may be left out.", "Every value leaves out spin–orbit coupling, which in r²SCAN+rVV10 narrows the host's gap by 0.02 eV (2%).", "The host was relaxed with its symmetry kept. On a coarser k-mesh that both codes took, VASP's gap with the supercell's PAW files differs from our DFT code's in HSE06 by −0.004 eV (−0.3%), and in DD-RSH-CAM by +0.037 eV (+2.8%).", "DD-RSH-CAM's share of exact exchange comes from the electronic permittivity in r²SCAN, and wasn't made self-consistent. Fitted to the screening in the random-phase approximation on r²SCAN's bands, its inverse range is 1.23 Å⁻¹.", "The search can still miss a lower structure. In 91 settled defects of a random sample, twelve further random starting structures at each charge that they held lowered the least energy at some Fermi level by over 0.1 eV in 11, in r²SCAN's first supercell. The median of those falls was 0.4 eV (17% of the gap), and the largest 1.9 eV. Counting unstable charges too, 27 of 424 states fell by over 0.1 eV. This record's values include no such further random structures.", "At a charge of −1, the stage with random starts replaced the search's earlier state, for a gain of under 0.5 eV. That earlier state may not have gone on to any larger supercell or hybrid, where it could be the lower. ", "To scale any error here, 0.1 eV is 7.4% of this crystal's gap in HSE06. The tests and other runs of ours that the methods' notes cite mostly used earlier builds of the programs."], "on r²SCAN+rVV10": ["Aligned by the mean electrostatic potential, HSE06's valence-band top lies 0.15 eV below r²SCAN+rVV10's, and its conduction-band bottom 0.19 eV above r²SCAN+rVV10's, whose gap is 1.02 eV with the supercell's settings. Unless it is said below, a deep level stays put while those edges move, so its depth changes by that edge's shift.", "With r²SCAN+rVV10, VASP also relaxed the states that are stable or nearly so in a larger supercell, of 96 atoms whose images lie 14.2 Å apart, and corrected them likewise. That changed their energies by +0.06 eV at +1, +0.12 eV at 0 and +0.25 eV at −1. In that cell they and the perfect crystal were last relaxed with four k-points in place of one, which by itself changed their energies by up to 0.04 eV. The results include those changes, while the structures and the relaxation that follows a capture are the first cell's. Any other charge takes the change of the nearest one that was repeated. Counting from the valence-band top, the first cell alone gave (+1/−1) at 0.84 eV.", "The level (+1/−1) takes more than one electron at once, but there the charge 0 lies 0.07 eV higher, so near that a negative U isn't shown.", "These energies put the crystal 12 meV per atom above its competing phases of other formulas, which is within the functional's error, so it is taken as level with them, which narrows the chemical potentials' range or fixes them.", "At a charge of −1 the defect can capture a hole from the valence-band top, which frees 0.86 eV. The atoms then move, by 7.0 amu^½ Å in mass-weighted distance. Any error in HSE06's gap passes into these energies. This capture is at the level (0/−1), 0.86 eV above the valence-band top and 0.50 eV below the conduction-band bottom. That isn't among the levels above, since the state at a charge of 0 misses being stable by 0.07 eV where it comes nearest. With the atoms held, the captured hole's level lies near its band as the supercell's own run has that, which needn't be at the edge from which these energies count. So it may be mixed with that band's states, which would weaken the forces, and the relaxation energy, the phonons' energy, the Huang–Rhys factor, the barrier and any emission aren't settled. In our tests of an earlier version of this method in GaN, emission peaks were 0.15 to 0.9 eV too low, or 4 to 26% of its gap.", "The chemical potentials rest on energies at 0 K in r²SCAN+rVV10, by our DFT code, of the elements, the host and any competing phases, each relaxed within its symmetry and searched for lower magnetic states in small cells. Those phases were picked from lists of known and predicted crystals by earlier calculations and learned potentials' estimates, so one may have been missed. Unmeasured cells that seem to be only the host with a little of the guest weren't counted.", "The potentials depend on a compound of which our lists have no measured structure. If it isn't really so stable, the defect would usually cost less."], "on HSE06": ["Our DFT code then relaxed the perfect cell and three of the defect's structures in HSE06, on the same lattice but without dispersion forces. The perfect cell's atoms moved by up to 0.02 Å, which gained 0.01 eV, and the defect's structures were given the same moves beforehand. The valence-band top and the gap of 1.37 eV are HSE06's by our DFT code for the crystal's own cell, whose atoms were relaxed likewise, but on a k-mesh and with its symmetry kept. That widened the gap by 0.01 eV.", "At each structure's end our DFT code searched for a lower electronic state, with the net spin free. The atoms were held in that search, so it can miss a state that is lower only once they have moved. For the states that count it found none more than 0.03 eV lower.", "With r²SCAN+rVV10, VASP also relaxed the states that are stable or nearly so in a larger supercell, of 96 atoms whose images lie 14.2 Å apart, and corrected them likewise. That changed their energies by +0.06 eV at +1, +0.12 eV at 0 and +0.25 eV at −1. In that cell they and the perfect crystal were last relaxed with four k-points in place of one, which by itself changed their energies by up to 0.04 eV. HSE06 wasn't run in that cell, and its energies at those charges are given the same changes. Any other charge takes the change of the nearest one that was repeated.", "As the Fermi level rises through the gap, the defect's charge goes from +1 to −1. (+1/−1) lies 0.97 eV above the valence-band top and 0.40 eV below the conduction-band bottom. It takes more than one electron at once (negative U), and there the charge 0 lies 0.14 eV higher.", "Counting from the valence-band top, the study from r²SCAN+rVV10's energies, in HSE06's gap of 1.36 eV on r²SCAN's structure, has (+1/−1) at 0.93 eV.", "The defect's own relaxation in HSE06 gained 0.03 eV at +1, 0.02 eV at 0 and 0.03 eV at −1.", "The following capture's numbers are only for information, and aren't settled, since one of its two states isn't counted as stable. At a charge of −1 the defect can capture a hole from the valence-band top, which frees 0.83 eV. The atoms then move, by 6.9 amu^½ Å in mass-weighted distance, and give 0.59 eV to phonons, so the emission peaks at 0.24 eV. Of that relaxation, 0.05 eV is the correction for the cell's size, mostly for the ions' polarisation beyond it. The motion and its forces are only those within the cell. By the forces that set off that motion, the phonons' mean energy is 33 meV, and so the Huang–Rhys factor is 18. That makes the band 0.33 eV wide at half its height in the cold, and 0.44 eV at 300 K. The two states' parabolas cross 0.02 eV up, which is the classical barrier to capture without light. Any error in HSE06's gap passes into these energies. This capture is at the level (0/−1), 0.83 eV above the valence-band top and 0.54 eV below the conduction-band bottom. That isn't among the levels above, since the state at a charge of 0 misses being stable by 0.14 eV where it comes nearest."], "on DD-RSH-CAM": ["Our DFT code then relaxed the perfect cell and three of the defect's structures in DD-RSH-CAM, on the same lattice but without dispersion forces. The perfect cell's atoms moved by up to 0.02 Å, which gained 0.01 eV, and the defect's structures were given the same moves beforehand. The valence-band top and the gap of 1.31 eV are DD-RSH-CAM's by our DFT code for the crystal's own cell, whose atoms were relaxed likewise, but on a k-mesh and with its symmetry kept. That hardly changed the gap. DD-RSH-CAM's share of exact exchange falls from 100% at short range to 8% at long range, which is the inverse of the crystal's electronic permittivity, and is half way between at 0.4 Å.", "At each structure's end our DFT code searched for a lower electronic state, with the net spin free. The atoms were held in that search, so it can miss a state that is lower only once they have moved. For the states that count it found none more than 0.03 eV lower.", "With r²SCAN+rVV10, VASP also relaxed the states that are stable or nearly so in a larger supercell, of 96 atoms whose images lie 14.2 Å apart, and corrected them likewise. That changed their energies by +0.06 eV at +1, +0.12 eV at 0 and +0.25 eV at −1. In that cell they and the perfect crystal were last relaxed with four k-points in place of one, which by itself changed their energies by up to 0.04 eV. DD-RSH-CAM wasn't run in that cell, and its energies at those charges are given the same changes. Any other charge takes the change of the nearest one that was repeated.", "As the Fermi level rises through the gap, the defect's charge goes from +1 to −1. (+1/−1) lies 0.96 eV above the valence-band top and 0.34 eV below the conduction-band bottom. It takes more than one electron at once (negative U), and there the charge 0 lies 0.13 eV higher.", "Counting from the valence-band top, the study from r²SCAN+rVV10's energies, in HSE06's gap of 1.4 eV, has (+1/−1) at 0.93 eV. That puts (+1/−1) 0.43 eV below HSE06's conduction-band bottom.", "The defect's own relaxation in DD-RSH-CAM gained 0.03 eV at +1, 0.03 eV at 0 and 0.02 eV at −1.", "The following capture's numbers are only for information, and aren't settled, since one of its two states isn't counted as stable. At a charge of −1 the defect can capture a hole from the valence-band top, which frees 0.83 eV. The atoms then move, by 7.0 amu^½ Å in mass-weighted distance, and give 0.58 eV to phonons, so the emission peaks at 0.25 eV. Of that relaxation, 0.05 eV is the correction for the cell's size, mostly for the ions' polarisation beyond it. The motion and its forces are only those within the cell. By the forces that set off that motion, the phonons' mean energy is 30 meV, and so the Huang–Rhys factor is 19. That makes the band 0.31 eV wide at half its height in the cold, and 0.43 eV at 300 K. The two states' parabolas cross 0.03 eV up, which is the classical barrier to capture without light. Any error in DD-RSH-CAM's gap passes into these energies. This capture is at the level (0/−1), 0.83 eV above the valence-band top and 0.47 eV below the conduction-band bottom. That isn't among the levels above, since the state at a charge of 0 misses being stable by 0.13 eV where it comes nearest."]}, "run_times": ["HSE06 single point, with a search for lower states, in our DFT code, 2 runs (48 atoms): 322 to 471 s each on 8 vCPUs (Intel Xeon).", "HSE06 relaxation, with a search for lower states, in our DFT code, 4 runs (48 atoms): 261 to 989 s each on 8 vCPUs (Intel Xeon).", "HSE06 band edges of the host in our DFT code (8 atoms): 8 s on 16 vCPUs (AMD EPYC).", "HSE06 relaxation of the host's own cell in our DFT code (8 atoms): 38 s on 8 vCPUs (Intel Xeon).", "HSE06 band edges of the host in our DFT code (8 atoms): 20 s on 8 vCPUs (AMD EPYC).", "DD-RSH-CAM single point, with a search for lower states, in our DFT code, 2 runs (48 atoms): 189 to 424 s each on 8 vCPUs (AMD EPYC, Intel Xeon).", "DD-RSH-CAM relaxation, with a search for lower states, in our DFT code, 4 runs (48 atoms): 132 to 770 s each on 8 vCPUs (AMD EPYC, Intel Xeon).", "DD-RSH-CAM band edges of the host in our DFT code (8 atoms): 10 s on 16 vCPUs (AMD EPYC).", "DD-RSH-CAM relaxation of the host's own cell in our DFT code (8 atoms): 96 s on 8 vCPUs (Intel Xeon).", "DD-RSH-CAM band edges of the host in our DFT code (8 atoms): 53 s on 8 vCPUs (Intel Xeon).", "HSE06 single point of a reference in our DFT code, 2 runs (2 to 12 atoms): 16 to 18 s each on 8 vCPUs (AMD EPYC).", "r²SCAN+rVV10 single point, with a search for lower states, in our DFT code, 3 runs (48 atoms): 94 to 118 s each on 8 vCPUs (Intel Xeon).", "r²SCAN+rVV10 single point of a reference in our DFT code, 2 runs (2 to 12 atoms): 3 s each on 8 vCPUs (AMD EPYC).", "G₀W₀ of the host in our DFT code (8 atoms): 31 s on 16 vCPUs (Intel Xeon).", "G₀W₀ of a doped supercell in our DFT code, 2 runs (48 atoms): 76 s each on 16 vCPUs (AMD EPYC)."]}